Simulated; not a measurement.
{"formula": "Ta2Cu", "space_group": "I4/mmm", "property": "orbital make-up of the electronic states", "method": {"name": "r²SCAN, with Löwdin's projections of the states", "program": "our DFT code", "known_error": "In our tests on 61 crystals, our DFT code and VASP agreed within 0.05 eV on a centre and 1 point on a share nine times in ten, but another choice of orbitals often changes a share by 10 to 60% of itself, and typically moves a centre by 0.1 eV, or by 0.3 for an early metal's d and 0.7 for a metal's p."}, "notes": ["Our DFT code projects the states on free atoms' orbitals, made orthogonal by Löwdin's method, and our own script averages over energy, so counts and shares are approximate.", "A shell's centre is the mean energy of the middle 80% of its filled states, over all its element's atoms, and its marks are the means around their 10% and 90% points. Its count includes its share of the bonds, so a formally empty shell has one too.", "Energies are from the Fermi level, and states are counted down to −12 eV, or −17 for Ta 5d. A shell may have gaps between its marks, so its centre is a mean and needn't be a level. Weight in a distant band can pull a mark far out, and the centre too.", "Densities of states are of both spins, and are converged to about 5%, except beside narrow peaks and in dips. Those at the Fermi level are averaged over about 0.1 eV, so beside a steep edge they take in its tail.", "The rest of the states lies in shells that aren't named, such as most elements' outer s, or in no orbital, as between the atoms. Most metals' empty p shells aren't projected on, so their neighbours' counts and shares take in part of that weight.", "These states are calculated without spin–orbit coupling, which would split Ta 5d."], "caution": "The crystal's structure or ground state is in some doubt; see the notes after the results.", "structure": {"cell": {"a": 2.769, "c": 12.478}, "sites": [["Ta", "4e", 0, 0, 0.3426], ["Cu", "2a", 0, 0, 0]], "relaxed_in": "r²SCAN", "starting_structure": "a calculated one from the Alexandria database"}, "values": {"filled_shells": {"Ta 5d": {"electrons_per_atom": 4.1, "centre_eV": -2.15, "lower_mark_eV": -4.6, "upper_mark_eV": -0.4}, "Cu 3d": {"electrons_per_atom": 9.6, "centre_eV": -3.51, "lower_mark_eV": -4.5, "upper_mark_eV": -2.3}}, "states_at_the_fermi_level_per_eV_per_atom": 0.72, "mean_states_per_eV_per_atom_in_ranges_from_the_fermi_level": {"−1.5 to 0 eV": 0.92, "−0.3 to 0 eV": 0.88, "0 to 0.3 eV": 0.63, "0 to 1.5 eV": 0.54}, "shares_at_the_fermi_level_percent": {"Ta 5d": 76, "Cu 3d": 5, "the rest": 19}, "states_at_the_fermi_level_per_eV_per_atom_of_its_element": {"Ta 5d": 0.82, "Cu 3d": 0.11}}, "ground_state": {"method": "r²SCAN", "program": "our DFT code", "energy_above_hull_meV_per_atom": 79, "magnetic_order": "none"}, "notes_on_the_results": {"notes": ["Within 1.5 eV of the Fermi level the density of states, per eV and atom and averaged over about 0.1 eV, is highest (1.33) at −1.25 eV. Within 1.5 eV of the Fermi level it is lowest (0.28) at +1.35 eV.", "The remaining notes are on the crystal's structure and ground state.", "Another structure of this formula, one built by analogy with a form of Ta₂Au, in space group P4_2/mnm, lies 26 meV per atom below the crystal."]}, "run_times": {"this_property": ["Our DFT code, r²SCAN single point with density of states (3 atoms, 13×13×13 k-mesh, 24×24×24 k-mesh for the density of states): 35 s on 4 vCPUs (Intel Xeon)."]}}